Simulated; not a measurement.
{"formula": "CsSr(CO3)2", "space_group": "C2/c", "property": "magnetic ground state among collinear orders", "method": {"name": "r²SCAN", "program": "dft", "known_error": "On oxides and halides that come out as metals without a U in our tests, it told rightly whether a magnet has a net moment or is an antiferromagnet in 25 of 44, and gave moments to 32 of 38 that have no magnetic order. Its competing phases and elements may have used any of our builds. Put on one zero, their energies agreed within 0.13 meV per atom in nine of ten, but about one magnetic run in fifty ended in another state."}, "notes": ["The moments are spins alone, and a site's is that within a sphere whose radius is about 0.4 of its atom's shortest bond.", "A label such as O1 counts that element's sites, in the structure's order.", "r²SCAN can give a metal moments that are too large, or that the real one lacks, and can choose the wrong order."], "caution": "Some of these results are doubtful; see the notes after them.", "structure": {"cell": {"a": 9.364, "b": 10.197, "c": 7.61, "beta": 112.64}, "sites": [["Cs", "4e", 0, 0.1195, 0.25], ["Sr", "4e", 0, 0.6088, 0.25], ["C", "8f", 0.2264, 0.3822, 0.2486], ["O", "8f", 0.0946, 0.3809, 0.1077], ["O", "8f", 0.1793, 0.2124, 0.7256], ["O", "8f", 0.2413, 0.0207, 0.637]], "relaxed_in": "r²SCAN", "starting_structure": "a calculated one from the Alexandria database"}, "values": {"magnetic_order": "ferromagnetic", "kind_of_order_is_decided_in_this_method": false, "net_moment_μB_per_formula_unit": 1.0, "magnetisation_T": 0.07, "site_moments_μB": {"O1": 0.11, "O2": 0.11, "O3": 0.1}, "spin_polarisation_at_fermi_level_percent": -100, "whole_band_gap_of_the_insulating_spin_eV": 6.13, "list_of_orders": [{"order": "parallel spins", "energy_meV_per_magnetic_atom": 0}, {"order": "no moments", "energy_meV_per_magnetic_atom": 25}]}, "ground_state": {"method": "r²SCAN", "program": "dft", "energy_above_hull_meV_per_atom": 70}, "notes_on_the_results": {"notes": ["By their coarse meshes of k-points, the list's energies can be several meV off.", "The polarisation is averaged over about 0.1 eV, and is negative since it favours the minority spin.", "The magnetic order is undecided, since a rougher run with opposed spins, which are slight within the atomic spheres, ended near or below parallel spins and wasn't followed up. The values are for the lowest of the other states.", "No state is clearly lower than this one, of those found from ten collinear starts. The list's distances and energies, per O, are from rougher runs with fewer k-points, on the structure relaxed from parallel spins. With the full k-points, and relaxed only where that promised a gain, the best other state lies 25 meV per O higher. One rougher run, whose opposed spins are slight within the atomic spheres, ended 1.8 meV per O above parallel spins, and isn't counted among the other states. So parallel spins may lead by less or not at all.", "It is a half-metal, with its gap in the majority spin. The crystal's carriers and moments are those of holes in its anions' p bands. A functional without exact exchange spreads such holes too far, and so can a hybrid on the same symmetric structure. A real crystal would probably trap them, on single anions or in bonds between two, and not be a magnetic metal."]}}